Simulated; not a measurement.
{"series": "Ions by the loss of CO from Mo(CO)3L (L neutral), in the gas", "what_changes": "the ligand L", "about": "These values are gathered from the members' own records, and the series may have further members that aren't given here. A pair of members is compared in the methods that have both. The methods disagree on it if two put it in opposite orders, each by more than any stated margin, and it's otherwise too close to tell if one is within that margin. Signs are counted likewise. A percentage is null where the mean size is within the margin. Agreement between methods doesn't show that they're right.", "quantities": [{"quantity": "the threshold at 0 K of dissociative ionisation, in eV", "methods_and_checks": ["A threshold is the least energy that an electron has to bring for the parts at rest, with no barrier or resonance calculated, and a negative one means that the step gives out energy. Single points in PySCF, in a triple-zeta basis with diffuse functions (quadruple zeta for CCSD(T)), on ωB97X-D3(BJ) structures, with a shared spin–orbit shift and, unless the value is vertical, zero-point energy. A member may never have been made. Each ion has the lowest form that any start reached. Other isomers weren't searched for, and may lie lower. The check that follows covers only the members that are marked as within it. On 16 measured thresholds of dissociative ionisation (of halomethanes, three hydrides and three carbonyls), ωB97M-V is off by a mean of 0.25 eV (2.1%), which passes the limit of 3% that was set beforehand, as do its trends."], "members": [{"member": "e⁻ + Mo(C6H6)(CO)3 → Mo(C6H6)(CO)2⁺ + CO + 2 e⁻ (L = C6H6, benzene)", "note": "ωB97M-V lies 0.54 eV outside the other functionals' range for this value, so the main value is unsure. In smaller compounds of transition metals where it did so, CCSD(T) usually lay towards the others.", "ωB97M-V": 8.68, "PBE0-D3(BJ)": 9.22, "r²SCAN-D4": 9.43, "B2GP-PLYP-D3(BJ)": 9.4}, {"member": "e⁻ + Mo(PhEt)(CO)3 → Mo(PhEt)(CO)2⁺ + CO + 2 e⁻ (L = PhEt, ethylbenzene)", "note": "ωB97M-V lies 0.53 eV outside the other functionals' range for this value, so the main value is unsure. In smaller compounds of transition metals where it did so, CCSD(T) usually lay towards the others.", "ωB97M-V": 8.56, "PBE0-D3(BJ)": 9.08, "r²SCAN-D4": 9.27, "B2GP-PLYP-D3(BJ)": 9.3}, {"member": "e⁻ + Mo(cod)(CO)3 → Mo(cod)(CO)2⁺ + CO + 2 e⁻ (L = cod, 1,5-cyclooctadiene)", "note": "ωB97M-V lies 0.41 eV outside the other functionals' range for this value, so the main value is unsure. In smaller compounds of transition metals where it did so, CCSD(T) usually lay towards the others.", "ωB97M-V": 8.01, "PBE0-D3(BJ)": 8.42, "r²SCAN-D4": 8.66, "B2GP-PLYP-D3(BJ)": 8.6}, {"member": "e⁻ + Mo(C4H6)(CO)3 → Mo(C4H6)(CO)2⁺ + CO + 2 e⁻ (L = C4H6, butadiene)", "note": "ωB97M-V lies 0.46 eV outside the other functionals' range for this value, so the main value is unsure. In smaller compounds of transition metals where it did so, CCSD(T) usually lay towards the others. The quartet of Mo(C4H6)(CO)2⁺ lies too close to its doublet to be sure of its spin.", "ωB97M-V": 8.65, "PBE0-D3(BJ)": 9.11, "r²SCAN-D4": 9.34, "B2GP-PLYP-D3(BJ)": 9.24}, {"member": "e⁻ + Mo(C2H4)(CO)3 → Mo(C2H4)(CO)2⁺ + CO + 2 e⁻ (L = C2H4, ethylene)", "note": "ωB97M-V is 0.38 eV from CCSD(T) for this value, so the main value is unsure. The quartet of Mo(C2H4)(CO)2⁺ lies too close to its doublet to be sure of its spin.", "ωB97M-V": 8.74, "PBE0-D3(BJ)": 9.26, "r²SCAN-D4": 9.45, "B2GP-PLYP-D3(BJ)": 9.42, "CCSD(T)": 9.12}, {"member": "e⁻ + Mo(CO)3(CNMe) → Mo(CO)2(CNMe)⁺ + CO + 2 e⁻ (L = CNMe, methyl isocyanide)", "note": "ωB97M-V lies 0.56 eV outside the other functionals' range for this value, so the main value is unsure. In smaller compounds of transition metals where it did so, CCSD(T) usually lay towards the others. The quartet of Mo(CO)2(CNMe)⁺ lies too close to its doublet to be sure of its spin.", "ωB97M-V": 8.3, "PBE0-D3(BJ)": 8.85, "r²SCAN-D4": 9.04, "B2GP-PLYP-D3(BJ)": 9.0}, {"member": "e⁻ + Mo(CO)3(PF3) → Mo(CO)2(PF3)⁺ + CO + 2 e⁻ (L = PF3, trifluorophosphine)", "note": "ωB97M-V lies 0.51 eV outside the other functionals' range for this value, so the main value is unsure. In smaller compounds of transition metals where it did so, CCSD(T) usually lay towards the others.", "ωB97M-V": 9.24, "PBE0-D3(BJ)": 9.76, "r²SCAN-D4": 9.87, "B2GP-PLYP-D3(BJ)": 9.9}, {"member": "e⁻ + Mo(CO)3(PH3) → Mo(CO)2(PH3)⁺ + CO + 2 e⁻ (L = PH3, phosphine)", "note": "ωB97M-V is 0.39 eV from CCSD(T) for this value, so the main value is unsure. The quartet of Mo(CO)2(PH3)⁺ lies too close to its doublet to be sure of its spin.", "ωB97M-V": 8.66, "PBE0-D3(BJ)": 9.19, "r²SCAN-D4": 9.34, "B2GP-PLYP-D3(BJ)": 9.32, "CCSD(T)": 9.05}, {"member": "e⁻ + Mo(CO)3(PMe3) → Mo(CO)2(PMe3)⁺ + CO + 2 e⁻ (L = PMe3, trimethylphosphine)", "note": "ωB97M-V lies 0.44 eV outside the other functionals' range for this value, so the main value is unsure. In smaller compounds of transition metals where it did so, CCSD(T) usually lay towards the others.", "ωB97M-V": 8.13, "PBE0-D3(BJ)": 8.57, "r²SCAN-D4": 8.7, "B2GP-PLYP-D3(BJ)": 8.73}, {"member": "e⁻ + Mo(CO)3(NH3) → Mo(CO)2(NH3)⁺ + CO + 2 e⁻ (L = NH3, ammine)", "note": "The methods disagree on the spin of Mo(CO)2(NH3)⁺: the doublet is lower in B2GP-PLYP-D3(BJ), by up to 0.02 eV. The relaxed Mo(CO)2(NH3)⁺ is taken as the quartet in every method. ωB97M-V is 0.52 eV from CCSD(T) for this value, so the main value is unsure. Its own record has more doubts.", "ωB97M-V": 8.44, "PBE0-D3(BJ)": 9.06, "r²SCAN-D4": 9.34, "B2GP-PLYP-D3(BJ)": 9.33, "CCSD(T)": 8.96}], "agreement": {"margin": 0.05, "all methods": {"on_each_member's_sign": {"agree": 10, "disagree": 0}, "on_each_pair's_order": {"agree": 35, "disagree": 3, "too_close_to_tell": 7}}, "PBE0-D3(BJ) against ωB97M-V": {"on_each_member's_sign": {"agree": 10, "disagree": 0}, "on_each_pair's_order": {"agree": 38, "disagree": 0, "too_close_to_tell": 7}, "mean_difference": 0.511, "mean_absolute_difference_as_percent_of_the_mean_size": 6.0, "mean_absolute_difference_in_changes_between_members_as_percent_of_their_mean_size": 17.2}, "r²SCAN-D4 against ωB97M-V": {"on_each_member's_sign": {"agree": 10, "disagree": 0}, "on_each_pair's_order": {"agree": 37, "disagree": 1, "too_close_to_tell": 7}, "mean_difference": 0.703, "mean_absolute_difference_as_percent_of_the_mean_size": 8.2, "mean_absolute_difference_in_changes_between_members_as_percent_of_their_mean_size": 24.3}, "B2GP-PLYP-D3(BJ) against ωB97M-V": {"on_each_member's_sign": {"agree": 10, "disagree": 0}, "on_each_pair's_order": {"agree": 36, "too_close_to_tell": 7}, "mean_difference": 0.683, "mean_absolute_difference_as_percent_of_the_mean_size": 8.0, "mean_absolute_difference_in_changes_between_members_as_percent_of_their_mean_size": 25.0}, "CCSD(T) against ωB97M-V": {"on_each_member's_sign": {"agree": 3, "disagree": 0}, "on_each_pair's_order": {"agree": 3, "disagree": 0}, "mean_difference": 0.43, "mean_absolute_difference_as_percent_of_the_mean_size": 5.0, "mean_absolute_difference_in_changes_between_members_as_percent_of_their_mean_size": 46.7}}}, {"quantity": "the threshold at 0 K of dissociative attachment, with the electron on what remains, in eV"}]}